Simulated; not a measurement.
{"formula": "SbO2F", "space_group": "Pnna", "property": "band gap under pressure", "method": {"name": "r²SCAN, from cells of slightly less and more volume with the shape and atoms relaxed, at 0 K", "program": "dft", "known_error": "In our tests of r²SCAN on nine mostly stiff crystals without moments, the gap's dE/d ln V was on average 1.0 eV from the measured one and its dE/dP 7 meV per GPa, though a soft crystal's error per GPa can be many times that."}, "notes": ["The slopes leave out spin–orbit coupling, which can change them.", "The remaining notes are on the crystal's structure and ground state.", "The gap in r²SCAN is typically 20 to 30% too narrow, by our tests."], "caution": "The crystal's structure or ground state is in some doubt; see the notes after the results.", "values": {"gap_slope_with_pressure_meV_per_GPa": 37.6, "gap_slope_with_log_volume_eV": -1.92, "least_direct_gap_slope_with_log_volume_eV": -4.32, "hydrostatic_bulk_modulus_GPa": 51.0}, "structure": {"cell": {"a": 5.43, "b": 4.819, "c": 8.6}, "sites": [["Sb", "4c", 0.25, 0, 0.0664], ["O", "8e", 0.0473, 0.2205, 0.9224], ["F", "4d", 0.1326, 0.25, 0.25]], "relaxed_in": "r²SCAN", "starting_structure": "a calculated one from the Alexandria database"}, "ground_state": {"method": "r²SCAN", "program": "dft", "energy_above_hull_meV_per_atom": 132, "band_gap_eV": 2.43, "band_gap_with_spin_orbit_eV": 2.44, "magnetic_order": "none"}, "notes_on_the_results": {"notes": ["With 2% less and more volume (steps of 0.02 in ln V), and the shape and atoms relaxed, the pressure changes by +1.08 and −0.96 GPa, which is a bulk modulus of 51.0 GPa. Each 1% of volume changes a by 0.11%, b by 0.74% and c by 0.14%.", "The r²SCAN gap changes by +36 meV when squeezed and by −40 meV when stretched, so dE/d ln V is −1.92 eV and dE/dP is 37.6 meV per GPa.", "The least direct gap changes by +86 meV when squeezed and by −87 meV when stretched, so its dE/d ln V is −4.32 eV and its dE/dP is 84.8 meV per GPa.", "The remaining notes are on the crystal's structure and ground state.", "The crystal lies 132 meV per atom above another structure of this formula, one from our own calculations in space group P2_1/c, whose strongest bonds, judged by their lengths, form layers."]}, "run_times": {"this_property": ["r²SCAN relaxation in a fixed cell, 6 runs (16 atoms, 180 k-points): from 8 s (1 step) to 25 s (5 steps) on 16 vCPUs (Intel Xeon), summing to 97 s.", "r²SCAN single point with band energies (16 atoms, 48 k-points, bands at 56 k-points): 18 s on 4 vCPUs (Intel Xeon).", "r²SCAN single point with band energies, 2 runs (16 atoms, 48 k-points, bands at 56 k-points): 7 to 9 s each on 16 vCPUs (Intel Xeon).", "Together these used 31 vCPU-minutes."]}}